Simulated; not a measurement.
{"formula": "La2Tc2Br", "space_group": "P6_3/mmc", "property": "electric field gradients and quadrupole couplings", "method": {"name": "r²SCAN+rVV10", "program": "dft", "known_error": "In our tests on 74 crystals, 83 quadrupole couplings of various elements lay typically 10% from the measured ones, and within 25% four times in five, though small ones can be far off."}, "notes": ["The gradients are for atoms at rest. Vzz is the tensor's principal value of largest size. A coupling is the size of eQVzz/h, for the isotope's tabulated quadrupole moment Q (Stone, IAEA, INDC(NDS)-0833, 2021)."], "caution": "Some of these results are doubtful; see the notes after them.", "structure": {"cell": {"a": 4.127, "c": 17.778}, "sites": [["La", "4e", 0, 0, 0.118], ["Tc", "4f", "1/3", "2/3", 0.5179], ["Br", "2c", "1/3", "2/3", 0.25]], "relaxed_in": "r²SCAN+rVV10", "starting_structure": "a guess, made by putting other elements into another crystal's structure, and relaxing or resizing it with learned potentials"}, "values": {"sites": {"La": {"Vzz_1e21_V_per_m2": 0.47, "asymmetry": 0.0, "isotope": "139La", "quadrupole_coupling_size_MHz": 2.35, "highest_NQR_line_MHz": 0.503}, "Tc": {"Vzz_1e21_V_per_m2": -3.57, "asymmetry": 0.0, "isotope": "99Tc", "quadrupole_coupling_size_MHz": 11.1, "highest_NQR_line_MHz": 1.86}, "Br": {"Vzz_1e21_V_per_m2": 2.29, "asymmetry": 0.0, "Vzz_axis": "along c", "isotope": "79Br", "quadrupole_coupling_size_MHz": 17.1, "highest_NQR_line_MHz": 8.55}}}, "ground_state": {"method": "r²SCAN+rVV10", "program": "dft", "energy_above_hull_meV_per_atom": 0, "magnetic_order": "none"}, "notes_on_the_results": {"notes": ["By Löwdin's projections, Br's p orbital along the axis of Vzz holds 1.76 electrons, and the two across it 1.81 each on average. These counts move charge from anions to cations, so they compare only between sites with like neighbours, and to about 0.03 electron. In our tests an imbalance of under 0.2 electron followed the gradient poorly.", "At La and Tc, a coarser mesh of k-points may change the gradient by up to a quarter, or by 0.04 × 10²¹ V/m² where it is small."]}, "run_times": {"this_property": ["r²SCAN+rVV10 single point with electric field gradients, 2 runs (10 atoms): 18 s (1,024 k-points) and 24 s (2,000 k-points) on 16 vCPUs (Intel Xeon).", "r²SCAN+rVV10 single point (10 atoms, 432 k-points): 58 s on 4 vCPUs (Intel Xeon).", "Together these used 15 vCPU-minutes."]}}